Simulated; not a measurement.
{"film": "amorphous In–Sn–Zn oxide (In:Sn:Zn = 1:1:1)", "defect": "one H in an oxygen vacancy", "series": "Single H atoms in oxygen vacancies in amorphous In–Sn–Zn oxide (In:Sn:Zn = 1:1:1), from site to site", "method": "Plane-wave PAW DFT in our DFT code, at the one k-point (¼, ¼, ¼) and at the film's own fixed lattice. r²SCAN found the structures, with the middle of a smooth cutoff at 330 eV in the searches and then at 540 eV. HSE06, DD-PBE0 and HISS are single points at those structures, at 510 eV. DD-PBE0 has 1/ε∞ = 0.256 of exact exchange, by the film's calculated ε∞, and HISS is a double range-separated hybrid. An even number of electrons was relaxed without spin, and then tested for a lower magnetic state in r²SCAN, but in the hybrids only at saddles with a narrow gap. \"HSE06, relaxed\" is no single point, but has each structure converged again in HSE06. At each charge DFT relaxed starting structures about the site, and for a full shell that stayed there a learned potential proposed more. The lowest form at the site was taken, which needn't be the lowest in the cell. Where hops were searched, it then settled, step by step, into any lower minimum that it reaches with its electrons kept, either over less than 0.2 eV or, if that minimum is no hop away, by a way no higher than its lowest hop. Values are for the settled form unless they say otherwise. Only forms with the H on metal were searched, and a hydroxyl beside trapped electrons may lie lower, as one did by 1.1 eV in r²SCAN in a cell of amorphous SnO₂. Further electrons count as the defect's if a metal within 4.2 Å of the H has a good share of them, so their trap may be a new bond beside it. Some starts at −1 moved metals, an O or the H by 1 to 3 Å to make room for one, and how fast such a form arises is unknown. The learned potential followed up only the first round of those starts, and only where that gave a new or lower form. A formation energy has the Fermi level at the conduction edge, counts O from ½O₂ and H from ½H₂ at rest, and has Kumagai and Oba's correction for a charge's images. A level (q/q′) is the Fermi level at which those charges tie. Levels are counted from the same method's conduction edge in the perfect cell, with its atoms at rest, so a negative one is in the gap and a positive one in the band. That edge is at Γ, from a 2×2×2 mesh. Electrons that spread over more than a quarter of the atoms are the band's, and give no value. Atoms' shares and charges, lengths and harmonic wavenumbers are r²SCAN's. A free energy adds the ideal gas and three modes for each atom that comes or goes, and no other change in the film's vibrations or edges. To see whether the glass itself had relaxed, each full shell's form was undone, with any missing O put back in the best of up to 25 holes. A form one hop away wasn't, and may include such a gain. It's the end of one of the lowest few hops, and others may end lower. A metal counts as bonded to O and to H within 2.65 and 2.45 Å for In, 2.6 and 2.35 Å for Sn and 2.5 and 2.25 Å for Zn. A bond to O is broken or made if it passes that by 0.15 Å on both sides. Coordinates are in Å from the O, the vacant site, the H or the middle of two H.", "film's_making": "The film is modelled by 6 cubic and periodic cells of 150 atoms, with no surface and no hydrogen of their own. They're fully oxidised (In at +3, Sn at +4, Zn at +2), so no cation dopes them, and they have no carriers. A learned potential cooled each from a melt, at 30 K/ps from 1,900 to 700 K, at no pressure. Its cations began mixed at random, and cells so small can't show whether they would separate. 1 more of this film's cells was dropped for beginning to crystallise. r²SCAN relaxed the cells to zero pressure, though a cube keeps a shear stress, mostly of 1 to 2 GPa, and aged them: it put a vacancy (neutral, and +2) or a proton at each O, or a hydride beside each metal atom, relaxed, undid that and relaxed again, and kept forms that were over 0.04 eV lower with no O–O or metal–metal bond. A wider search can still find lower ones. A sputtered or ALD film isn't made so, and its structure may differ.", "known_errors": "A random sample of defects was repeated, across some tens of amorphous oxides of In or Sn with various other cations. At the same structures, 34 r²SCAN levels differed in VASP by 0.03 eV, and 70 formation energies by 0.05 (root mean squares; 2 and 4% of the gap). From each method's conduction edge, 136 levels lay on average 0.53 eV higher in r²SCAN than in the RPA with G₀W₀'s edge, and 0.38 higher in HSE06 (20 and 14% of G₀W₀'s gap). DD-PBE0's and HISS's differed from the RPA's by 2 and 4% of it (root mean squares), though their gaps are 19 and 23% wider. None of those was a one-electron level, or that of a hydroxyl's own search. The following tests are of the same methods in amorphous In–Ga–Zn oxides, and not in this film. At 34 sites r²SCAN's search was repeated with twice the effort and another seed. Of their 60 forms, 49 kept their energy within 0.05 eV. Seven came out lower, by up to 0.4 eV (about 30% of r²SCAN's gap), and four higher, by up to 0.75. Forms in five compositions were relaxed again in cells eight times as large, in r²SCAN at the lower cutoff and with no new search. Some bare vacancies then gave their electrons to the band, and fell by 0.4 to 1.5 eV (30% of r²SCAN's gap or more), so the small cell can hold forms that a film wouldn't. They were all three neutral ones whose filled level lay within 0.3 eV of the conduction edge, three of 13 from there to 0.7, and seven of nine at +1 within 0.6, but none of 13 deeper forms. With electrons kept at the defect, 39 levels moved by 0.05 eV (root mean square; 4% of that gap), and 81 formation energies by 0.06, but 20 others, in which more than five atoms move over 0.5 Å, by 0.18 (15%). Those tests were made before starts that rearrange the film were added at −1. With about twice the starts, that form's energy then stayed within 0.05 eV at 11 of 16 sites, fell at two, by up to 0.7 eV (about half of r²SCAN's gap), and rose at three, by up to 0.5. In cells eight times as large, 20 forms with two electrons trapped beside one H were relaxed again too. Five of the nine whose filled level lay over r²SCAN's conduction edge or within 0.3 eV of it gave them to the band, but none of 11 deeper ones. With their electrons kept, their levels moved by 0.05 eV (root mean square; 3% of r²SCAN's gap).", "lab_check": "Nothing that this method gives for defects in this film has been checked against measurements. Against six measured amorphous oxides with Sn or Mg, HSE06's gaps were on average 31% too narrow, and HISS's and DD-PBE0's 12 and 15% off (root mean squares). What follows is of the same method in oxides of In, Ga and Zn alone. We found no measured thermodynamic level or formation energy of this defect in an amorphous film, so those and their trends with composition are unchecked. In crystalline ZnO, r²SCAN makes H on an O site a shallow donor, as is observed. Five of hydrogen's harmonic wavenumbers in crystalline ZnO and In₂O₃ were 5.3% from measured ones in r²SCAN (root mean square, with the stretches' anharmonicity taken out), which just misses our bar of 5%. This defect's two were 8% low and 5% high. HSE06's gap of amorphous InGaZnO₄ is 21% under measured ones, and DD-PBE0's and HISS's are 8 to 9% over.", "cell": {"atoms": "In20 Sn20 Zn20 O90", "side_Å": 12.4, "film's_density_g/cm³": 6.49}, "site": "cell 2, site 137 (In2SnZn), an O that was chosen at random, apart from its cell's others", "that_O_in_the_perfect_film": {"its_metals_(and_how_many_O_each_has)": "Zn at 2.05 Å (5 O), Sn at 2.20 Å (6 O), In at 2.21 Å (5 O), In at 2.22 Å (6 O)", "Bader_charge_e": -1.29, "electron's_potential_energy_over_the_mean_at_O_eV": -0.31, "atoms_within_3.5_Å_xyz": "O 0.00 0.00 0.00; Zn -0.14 1.21 -1.65; Sn 1.98 0.65 0.71; In -1.04 -0.45 1.89; In -0.34 -1.90 -1.10; O 1.04 -0.29 2.29; O -0.27 -0.39 -2.71; O 2.12 1.05 -1.43; O -2.52 1.01 -1.44; O 1.55 2.49 1.16; O -2.99 -0.74 1.02; O 1.68 -2.29 -1.60; O 3.18 -0.89 0.24; O -0.81 -3.36 0.52"}, "cell's_gap_eV": {"r²SCAN": 0.85, "HSE06": 1.93, "DD-PBE0": 2.68, "HISS": 2.82, "HSE06, relaxed": 2.02}, "calculated_static_permittivity_in_the_correction": 15.0, "charges": [{"charge": "+1", "starting_structures": "28", "hydrogen_is": "H on metal", "hydrogen": [{"nearest_O_Å": 2.547, "its_metals": "In at 1.88 Å (5 O), In at 1.91 Å (4 O)", "Bader_charge_e": -0.44}], "from_the_chosen_site_Å": 0.78, "film's_change": {"furthest_move": "Sn by 0.77 Å", "move_over_0.5_Å": "1 Sn and 1 Zn", "bonds_broken": "1 Sn–O and 1 Zn–O", "bonds_made": "1 Sn–O and 1 Zn–O"}, "atoms_within_3.5_Å_xyz": "H 0.00 0.00 0.00; In 0.19 -1.44 -1.20; In -0.66 -0.03 1.80; O 1.49 0.13 2.07; O -2.62 -0.24 0.92; O 0.35 0.16 -2.79; O -1.96 1.54 -1.60; O -0.27 -2.92 0.38; O -1.80 -1.53 -1.98; Zn 0.88 1.91 -2.31; Zn -2.96 1.33 -0.03; O 2.24 -1.71 -1.67; Sn 3.02 1.11 1.16; O -1.18 -1.82 2.69", "H's_wavenumbers_cm⁻¹": [1469, 880, 657], "formation_energy_eV": {"r²SCAN": 2.96, "HSE06": 2.9, "DD-PBE0": 3.23, "HISS": 3.44, "HSE06, relaxed": 2.95}, "of_which_the_images'_correction_in_r²SCAN_eV": 0.08, "a_lower_form_one_hop_away": {"hop": "from H on metal to a hydroxyl", "barrier_in_r²SCAN_eV": 1.27, "formation_energy_eV": {"r²SCAN": 2.34, "HSE06": 2.29, "DD-PBE0": 2.64, "HISS": 3.07, "HSE06, relaxed": 2.34}}, "to_add_for_a_free_energy_eV": {"for its O, against 0.2 bar of O₂": {"100 °C": -0.38}, "for its H, against 0.05 bar of H₂": {"100 °C": 0.3}, "note": "Those two gases can't be in equilibrium together. In H₂, water sets a far lower potential for O, which wasn't calculated."}}, {"charge": "0", "starting_structures": "11, of which 3 gave electrons to the conduction band", "hydrogen_is": "H on metal", "hydrogen": [{"nearest_O_Å": 2.537, "its_metals": "In at 1.82 Å (5 O), In at 1.88 Å (4 O)", "Bader_charge_e": -0.43}], "trapped_electrons": {"of_the_highest_filled_level": "Sn with 5 O has 16% (and gains 0.41 e), In with 4 O has 13% (and gains 0.22 e)", "closest_of_those_metals": "Sn–In at 3.28 Å, against 3.50 in the perfect film"}, "from_the_chosen_site_Å": 0.88, "film's_change": {"furthest_move": "O by 1.84 Å", "move_over_0.5_Å": "1 O and 1 Zn", "bonds_broken": "1 In–O and 1 Zn–O", "bonds_made": "1 Zn–O"}, "trapped_electrons'_Kohn–Sham_level_eV": {"r²SCAN": 0.03, "HSE06": -0.4, "DD-PBE0": -1.08, "HISS": -0.87, "HSE06, relaxed": -0.58}, "formation_energy_eV": {"r²SCAN": 3.83, "HSE06": 3.64, "DD-PBE0": 3.67, "HISS": 3.98, "HSE06, relaxed": 3.64}}, {"charge": "−1", "starting_structures": "127, of which 66 gave electrons to the conduction band, 5 went to another place or bonding and 3 trapped their charge elsewhere in the film", "hydrogen_is": "H on metal", "hydrogen": [{"nearest_O_Å": 2.507, "its_metals": "In at 1.80 Å (5 O), In at 1.88 Å (4 O)", "Bader_charge_e": -0.42}], "trapped_electrons": {"of_the_highest_filled_level": "Sn with 4 O has 19% (and gains 0.77 e), In with 4 O has 14% (and gains 0.37 e)", "closest_of_those_metals": "Sn–In at 2.84 Å, against 3.50 in the perfect film"}, "from_the_chosen_site_Å": 0.92, "film's_change": {"furthest_move": "O by 1.86 Å", "move_over_0.5_Å": "1 O, 1 Zn and 1 Sn", "bonds_broken": "1 In–O, 1 Sn–O and 1 Zn–O", "bonds_made": "1 Zn–O"}, "atoms_within_3.5_Å_xyz": "H 0.00 0.00 0.00; In 0.22 -1.34 -1.18; In -0.60 0.15 1.77; O 0.88 2.35 -0.05; O 1.47 0.21 2.09; O -2.56 -0.08 0.92; O 0.34 0.28 -2.74; Zn 0.73 1.99 -1.94; O -0.26 -2.83 0.41; O -1.78 -1.40 -1.96; O -2.02 1.69 -1.57; Sn 2.53 1.70 0.98; O 2.29 -1.59 -1.64; Zn -3.05 1.48 0.01; O -1.26 -1.67 2.69; Zn -3.13 -1.41 -0.54", "H's_wavenumbers_cm⁻¹": [1730, 909, 591], "trapped_electrons'_Kohn–Sham_level_eV": {"r²SCAN": -0.18, "HSE06": -0.74, "DD-PBE0": -1.44, "HISS": -1.28, "HSE06, relaxed": -0.87}, "formation_energy_eV": {"r²SCAN": 4.03, "HSE06": 3.55, "DD-PBE0": 3.24, "HISS": 3.39, "HSE06, relaxed": 3.49}, "of_which_the_images'_correction_in_r²SCAN_eV": 0.12, "to_add_for_a_free_energy_eV": {"for its O, against 0.2 bar of O₂": {"100 °C": -0.38}, "for its H, against 0.05 bar of H₂": {"100 °C": 0.31}, "note": "Those two gases can't be in equilibrium together. In H₂, water sets a far lower potential for O, which wasn't calculated."}}], "level_(+1/−1)_from_the_conduction_edge_eV": {"r²SCAN": 0.54, "HSE06": 0.32, "DD-PBE0": 0.0, "HISS": -0.03, "HSE06, relaxed": 0.27}, "that_level_with_the_lower_forms_one_hop_away_eV": {"r²SCAN": 0.84, "HSE06": 0.63, "DD-PBE0": 0.3, "HISS": 0.16, "HSE06, relaxed": 0.58}, "stable_charge_at_the_conduction_edge,_before_any_hop": {"r²SCAN": "+1", "HSE06": "+1", "DD-PBE0": "+1", "HISS": "−1", "HSE06, relaxed": "+1"}, "those_methods_agree_on_it": false, "formation_energy_of_this_site's_vacancy_with_no_H,_before_any_settling_elsewhere,_by_charge_eV": {"+2": {"r²SCAN": 3.06, "HSE06": 3.3, "DD-PBE0": 3.98, "HISS": 4.49, "HSE06, relaxed": 3.36}, "0": {"r²SCAN": 3.48, "HSE06": 3.3, "DD-PBE0": 3.32, "HISS": 3.74, "HSE06, relaxed": 3.29}}, "energy_of_filling_it_from_H₂,_for_each_H,_with_electrons_at_the_conduction_edge_eV": {"from charge 0 to +1": {"r²SCAN": -0.52, "HSE06": -0.39, "DD-PBE0": -0.08, "HISS": -0.29, "HSE06, relaxed": -0.34}, "from charge +2 to +1": {"r²SCAN": -0.11, "HSE06": -0.4, "DD-PBE0": -0.74, "HISS": -1.05, "HSE06, relaxed": -0.41}}, "notes": ["At charge 0, in r²SCAN, HSE06 and relaxed HSE06, the highest filled level lies over the conduction edge or within 0.6 eV of it, so in a larger cell the band may take its electrons.", "At charge 0, the program warns of unconfirmed_state in HSE06, DD-PBE0, HISS and relaxed HSE06.", "At charge −1, in r²SCAN, the highest filled level lies over the conduction edge or within 0.3 eV of it, so in a larger cell the band may take its electrons.", "At charge −1, a start in which the vacancy or its H went to another place or bonding lay 0.2 eV lower in the search.", "In HISS, the other charge is the stable one after that hop."], "note_on_the_runs": "A run of rough relaxations has up to four, with the time of all and the steps of the longest.", "run_times": ["rough r²SCAN relaxations of a search, in our DFT code, 69 runs (150 atoms): 58 to 1,802 s each on 4 vCPUs (AMD EPYC, AMD EPYC 9755, Intel Xeon).", "relaxations with a learned potential, and not DFT, 2 runs (150 atoms): 7 s each on one shared H100.", "r²SCAN relaxation and single point, in our DFT code, 8 runs (150 atoms): 226 to 537 s each on 8 vCPUs (AMD EPYC, AMD EPYC 9755, Intel Xeon).", "single points in HSE06, DD-PBE0, HISS, with the search for lower states, in our DFT code, 6 runs (150 atoms): 37 to 182 s each on one H100.", "HSE06 relaxation and single point, in our DFT code, 6 runs (150 atoms): 23 to 69 s each on one H100.", "r²SCAN force constants by finite differences, in our DFT code, 3 runs (150 atoms): 222 to 665 s each on 8 vCPUs (AMD EPYC 9755, Intel Xeon).", "the molecule O₂ in each method, in our DFT code (2 atoms): 66 s on one H200.", "the molecule H₂ in each method, in our DFT code (2 atoms): 73 s on one H200.", "single points in r²SCAN, HSE06, DD-PBE0, HISS, with the search for lower states, in our DFT code (150 atoms): 1,721 s on 32 vCPUs (AMD EPYC).", "single points in HSE06, with the search for lower states, in our DFT code (150 atoms): 830 s on 32 vCPUs (AMD EPYC)."]}